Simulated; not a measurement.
{"formula": "CdTe", "space_group": "P6_422", "property": "relaxed structure and formation energy", "method": {"name": "r²SCAN+rVV10", "program": "dft", "known_error": "On compounds with a large volume per atom in our tests, it missed measured formation enthalpies by 0.06 eV per atom and volumes by 1.7% on average. Its competing phases and elements may have used one too. Put on one zero, their energies agreed within 0.13 meV per atom in nine of ten, but about one magnetic run in fifty ended in another state."}, "notes": ["A learned potential took the relaxation's first steps, and DFT finished it. No distortion of lower symmetry was looked for, except any that an order of spins or orbitals brings, so the crystal may be unstable against one.", "The values with spin–orbit coupling rest on a further run, with no atom moved. All the others leave it out.", "The hull is built from a list of measured and predicted phases of these elements, in the same method. Most of those were relaxed by a learned potential and then loosely by DFT, which in a few left the potential's cell as it was.", "The formation energy is relative to hcp Cd and trigonal Te.", "A real form can lie above another if it is made at high pressure or temperature. DFT can also misrank two forms, as r²SCAN puts rutile above anatase, and hcp Co above bcc.", "Without spin–orbit coupling, a narrow gap in r²SCAN+rVV10 of a compound of Sb, Te, Hg or Tl can be too wide as well as too narrow."], "caution": "Some of these results are doubtful; see the notes after them.", "values": {"formation_energy_eV_per_atom": -0.445, "energy_above_hull_meV_per_atom": 72, "cohesive_energy_eV_per_atom": 2.36, "band_gap_eV": 0.64, "gap_is_direct": false, "least_direct_gap_eV": 0.79, "density_g_per_cm3": 6.47, "volume_Å3_per_atom": 30.82, "magnetic_order": "none", "formation_energy_with_spin_orbit_eV_per_atom": -0.438, "band_gap_with_spin_orbit_eV": 0.55, "least_direct_gap_with_spin_orbit_eV": 0.63, "dimensions_of_bonding": 3, "is_polar": false, "nearest_neighbours_Å": {"Cd–Te": 2.85}, "neighbours": {"Cd": "4 Te at 2.85 Å [CdTe₄, with angles of 93, 105 and 133°]", "Te": "4 Cd at 2.85 Å"}, "lowest_mixture_of_other_formulas": [{"formula": "CdTe2", "space_group": "Pa-3", "share_of_atoms": 0.75, "formation_energy_eV_per_atom": -0.306, "structure_is_by_analogy": true}, {"formula": "Cd", "share_of_atoms": 0.25}], "energy_above_that_mixture_meV_per_atom": -216}, "measured": ["Measured on CdTe (F-43m): band gap 1.5 eV (bulk).", "Measured on CdTe (F-43m): band gap 1.45 eV (298 K).", "Measured on CdTe (F-43m): band gap 1.44 eV.", "Measured on CdTe (phase not stated): band gap 1.5 eV (bulk crystal).", "Measured on CdTe (F-43m): cohesive energy 2.2 eV per atom.", "Measured on CdTe (ZnS type, F-43m): cohesive energy 99 kcal/mol (atomization enthalpy at 298 K, thermochemical cycle).", "Measured on CdTe (F-43m): cohesive energy 96 kcal/mol, or 2.08 eV per atom (four-coordinate structure).", "Measured on CdTe (sphalerite, F-43m): density 5.8569 g/cm³ (298 K, X-ray density).", "Measured on CdTe (F-43m): density 5.85 g/cm³ (polycrystal, hot-pressed).", "Measured on CdTe (cubic, F-43m): density 5.87 g/cm³ (300 K).", "Measured on CdTe (cubic, F-43m): formation enthalpy -100.8 kJ/mol (298 K).", "Measured on CdTe (zincblende, F-43m): formation enthalpy -22.1 kcal/mol.", "Measured on CdTe (F-43m): volume 34.01 Å³/atom (diffraction)."], "structure": {"cell": {"a": 4.526, "c": 10.426}, "sites": [["Cd", "3c", 0.5, 0, 0], ["Te", "3d", 0.5, 0, 0.5]], "relaxed_in": "r²SCAN+rVV10", "before_relaxation": {"source": "a calculated one from the Materials Project", "space_group": "P3_121", "cell": {"a": 4.625, "c": 10.5}, "sites": [["Cd", "3a", 0.4936, 0, "1/3"], ["Te", "3b", 0.4971, 0, "5/6"]]}}, "notes_on_the_results": {"notes": ["With a gap as narrow as this crystal's, r²SCAN+rVV10 can put the wrong valley lowest, as it does in Ge.", "The crystal's relaxation began in space group P3_121 with 6 atoms in the primitive cell, and ended within 0.03 Å of the higher symmetry of space group P6_422.", "Through its 4 Te, Cd shares corners with 12 Cd (Cd–Te–Cd 93 to 133°).", "The crystal lies 72 meV per atom above another structure of this formula, a measured one (COD 9008840) in space group F-43m. That structure has a formation energy of −0.517 eV per atom and 34.7 Å³ per atom, and is listed with 2 atoms in its primitive cell. On its own mesh of k-points, that structure's gap is 1.2 eV in r²SCAN+rVV10.", "The relaxed crystal is itself among the listed phases, one from the Materials Project, and the Materials Project or the COD lists a sample in that entry's space group, which needn't be the relaxed crystal's.", "No moments survive from a start with parallel spins.", "The band gap is indirect, from A to Γ. The least direct gap lies at Γ."]}, "run_times": {"relaxation_and_ground_state": ["r²SCAN+rVV10 single point, 3 runs (6 atoms): from 5 s (72 k-points) to 8 s (256 k-points) on 4 vCPUs (AMD EPYC), summing to 21 s.", "r²SCAN+rVV10 relaxation (6 atoms, 144 k-points, 6 steps): 17 s on 4 vCPUs (AMD EPYC).", "r²SCAN+rVV10 relaxation (6 atoms, 243 k-points, 3 steps): 7 s on 16 vCPUs (AMD EPYC).", "r²SCAN+rVV10 single point with band energies, 2 runs (6 atoms, 144 k-points): 6 s (bands at 6 k-points) and 13 s (bands at 70 k-points) on 4 vCPUs (AMD EPYC).", "r²SCAN+rVV10+SOC single point with band energies (6 atoms, 72 k-points, bands at 7 k-points): 15 s on 4 vCPUs (AMD EPYC).", "Together these used 6.7 vCPU-minutes."]}}